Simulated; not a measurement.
{"formula": "Sc3Mg12Zr", "space_group": "P4/mmm", "property": "Bader charges", "method": {"name": "r²SCAN, with Bader's analysis of the density", "program": "our DFT code", "known_error": "In our tests on over 100 crystals, our DFT code's and VASP's mean charges of an element differed by 0.01 e in the median, and by about 0.3 e at most, in perchlorates, where our DFT code's match a calculation with all the electrons."}, "notes": ["Sites are numbered by element in the order of the structure's list, and are given only where an element's atoms differ by 0.05 e or more.", "A Bader charge is not an oxidation state: in a salt it's usually smaller, and in an alloy it also counts how the atoms share the space.", "Our own script averages the atoms' charges, and gives any maximum of the density on a bond between two like atoms of a non-metal or metalloid to those atoms.", "Electrons between the atoms, as in an electride, count as an atom's unless the density has a maximum there."], "caution": "The crystal's structure or ground state is in some doubt; see the notes after the results.", "structure": {"cell": {"a": 4.816, "c": 15.579}, "sites": [["Sc", "1a", 0, 0, 0], ["Sc", "2g", 0, 0, 0.2536], ["Mg", "1c", 0.5, 0.5, 0], ["Mg", "1d", 0.5, 0.5, 0.5], ["Mg", "2h", 0.5, 0.5, 0.2499], ["Mg", "4i", 0, 0.5, 0.126], ["Mg", "4i", 0, 0.5, 0.3772], ["Zr", "1b", 0, 0, 0.5]], "relaxed_in": "r²SCAN", "starting_structure": "a calculated one from the Alexandria database"}, "values": {"mean_charges_e": {"Sc": 0.91, "Mg": 0.11, "Zr": -4.09}, "charges_of_unlike_sites_e": {"Sc1": 0.86, "Sc2": 0.94, "Mg1": -0.14, "Mg2": 0.76, "Mg3": -0.37, "Mg4": -0.34, "Mg5": 0.72}, "mean_basin_volumes_Å3": {"Sc": 18.3, "Mg": 20.2, "Zr": 64.5}}, "ground_state": {"method": "r²SCAN", "program": "our DFT code", "energy_above_hull_meV_per_atom": 16, "magnetic_order": "none"}, "notes_on_the_results": {"notes": ["The remaining notes are on the crystal's structure and ground state.", "The crystal's relaxation moved far from the starting structure."]}, "run_times": {"this_property": ["Our DFT code, r²SCAN single point with Bader charges (16 atoms, 588 k-points): 27 s on 16 vCPUs (AMD EPYC)."]}}